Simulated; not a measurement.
{"formula": "CuCdF4", "space_group": "I4/mcm", "property": "lattice thermal conductivity", "of": {"temperature_K": 300}, "method": {"name": "the phonons' Boltzmann equation with three-phonon, four-phonon and isotope scattering but none by spins, and wave-like tunnelling between branches, on forces from r²SCAN", "program": "The DFT code, phono3py 4.13 and FourPhonon 1.3, with our own scripts for the force constants", "known_error": "In our test of r²SCAN near 300 K on 7 crystals with such strongly damped phonons, it was typically a factor of 1.4 from the measured value, and mostly too low. None of those was a metal or a magnet, or held hydrogen."}, "notes": ["The conductivity is a mean over directions, for the perfect lattice as it is at 0 K, whether or not that survives to this temperature.", "The force constants were fitted to the forces in 40 randomly displaced supercells, with Born charges found by perturbation theory with PBEsol+U, on the crystal as relaxed in that, with a U of 7 eV on Cu.", "The forces are those of the antiferromagnetic state that was calculated, at 0 K. Heat that the spins carry is left out, and so is their scattering of phonons. That scattering would lower the lattice's part, above all where the spins are disordered. In our test at 300 K, MnF₂, MnO and MnTe, and NiO and Fe₂O₃ with a U, came out at 0.7 to 1.4 times their measured conductivities, but Cr₂O₃ at 3.4 times.", "The strongest bonds set the cubic forces' share, which says little of a loosely held atom.", "The carriers' medians are weighted by the heat that each mode carries, and that of the free path needn't be the product of the other two. These medians follow whichever modes still carry the heat, so more scattering can raise them.", "Branches are counted from the lowest at each wavevector.", "The phonons' mesh has 810 wavevectors, and a listed mode's share of the heat is that of all its equivalent wavevectors together. The modes nearest Γ also stand for the longer waves that the mesh misses, so their shares, and those of the lowest frequencies, depend on the mesh.", "Tunnelling between branches is in the conductivity, and is left out of the shares of the heat and of the medians.", "The heat capacity and the diffusivity too are the vibrations' alone.", "Wavevectors q are in the reciprocal axes of the conventional cell.", "The remaining notes are on the crystal's structure and ground state.", "r²SCAN can choose the wrong magnetic order, or give one to a crystal that really has none."], "caution": "Some of these results are doubtful; see the notes after them.", "values": {"conductivity_W_per_m_K": 3.6, "conductivity_by_axis_W_per_m_K": {"a": 3.5, "b": 3.5, "c": 3.8}, "isotopically_pure_conductivity_W_per_m_K": 3.6, "conductivity_in_100_nm_grains_W_per_m_K": 2.7, "conductivity_by_axis_within_one_100_nm_grain_W_per_m_K": {"a": 2.7, "b": 2.7, "c": 2.8}, "frequency_below_which_heat_is_carried_in_100_nm_grains_cm-1": {"50%": 65, "90%": 243}, "percent_of_heat_by_the_lowest_three_branches_in_100_nm_grains": 64, "lattice_thermal_diffusivity_mm2_per_s": 1.2, "isochoric_heat_capacity_MJ_per_m3_K": 2.95, "heat_carriers": {"median_free_path_nm": 23, "median_speed_km_per_s": 2.4, "median_lifetime_ps": 8.3, "percent_of_heat_capacity_that_carries_half_the_heat": 0.73}, "frequency_below_which_heat_is_carried_cm-1": {"50%": 51, "90%": 212}, "percent_of_heat_by_frequency_cm-1": {"0 to 50": 49, "50 to 100": 28, "100 to 150": 10, "150 to 200": 2, "200 to 250": 4, "250 to 300": 2, "over 300": 4}, "percent_of_heat_by_branch": {"1": 22, "2": 28, "3": 24, "4": 1, "5": 2, "6": 2, "7 to 36": 21}, "modes_that_carry_the_most_heat": [{"branch": 2, "at": "q = (1/9, 0, 1/5)", "equivalent_wavevectors": 8, "frequency_cm-1": 26, "speed_km_per_s": 2.7, "lifetime_ps": 45, "percent_of_heat": 4.5}, {"branch": 3, "at": "q = (1/9, 0, 1/5)", "equivalent_wavevectors": 8, "frequency_cm-1": 48, "speed_km_per_s": 4.9, "lifetime_ps": 13, "percent_of_heat": 4.4}, {"branch": 3, "at": "q = (1/9, 0, 0)", "equivalent_wavevectors": 4, "frequency_cm-1": 34, "speed_km_per_s": 4.9, "lifetime_ps": 22, "percent_of_heat": 4.3}, {"branch": 3, "at": "q = (0, 0, 1/5)", "equivalent_wavevectors": 2, "frequency_cm-1": 37, "speed_km_per_s": 5.6, "lifetime_ps": 32, "percent_of_heat": 3.8}, {"branch": 1, "at": "q = (1/9, 0, 0)", "equivalent_wavevectors": 4, "frequency_cm-1": 16, "speed_km_per_s": 2.3, "lifetime_ps": 72, "percent_of_heat": 3.3}, {"branch": 2, "at": "q = (1/9, 0, 0)", "equivalent_wavevectors": 4, "frequency_cm-1": 18, "speed_km_per_s": 2.6, "lifetime_ps": 49, "percent_of_heat": 2.8}, {"branch": 2, "at": "q = (1/9, 1/9, 1/5)", "equivalent_wavevectors": 8, "frequency_cm-1": 32, "speed_km_per_s": 2.7, "lifetime_ps": 30, "percent_of_heat": 2.6}, {"branch": 3, "at": "q = (1/9, 1/9, 1/5)", "equivalent_wavevectors": 8, "frequency_cm-1": 59, "speed_km_per_s": 4.7, "lifetime_ps": 8.4, "percent_of_heat": 2.3}], "heat_capacity_weighted_anharmonic_linewidth_percent_of_frequency": 4.2, "cubic_forces_at_classical_thermal_displacements_percent_of_harmonic": 21, "four_phonon_percent_of_heat_carrying_phonons_scattering": 12, "tunnelling_percent_of_conductivity": 12}, "structure": {"cell": {"a": 5.333, "c": 10.272}, "sites": [["Cu", "4d", 0, 0.5, 0], ["Cd", "4a", 0, 0, 0.25], ["F", "16l", 0.1815, 0.6815, 0.1277]], "relaxed_in": "r²SCAN", "starting_structure": "a measured one from the Crystallography Open Database"}, "ground_state": {"method": "r²SCAN", "program": "dft", "energy_above_hull_meV_per_atom": 0, "magnetic_order": "antiferromagnetic"}, "notes_on_the_results": {"notes": ["The conductivity would be 13% higher without four-phonon scattering, and unchanged in the relaxation-time approximation.", "Our own correction for the longest sound waves, which phono3py's mesh samples poorly, gives 13% of the conductivity.", "The grains' walls are taken to scatter every phonon. The conductivity in grains includes 0.44 W/(m K) of tunnelling, which was calculated again with the walls' scattering added to the modes' widths. The values by axis within one grain include tunnelling.", "Tunnelling isn't calculated again for the mean values without four-phonon scattering and with one isotope of each element, but is held at 0.44 W/(m K).", "By the fitted force constants, the lowest optical mode at Γ is 93 cm⁻¹, moving the atoms mostly along c, with 57% of its kinetic energy on F and 43% on Cu; and the lowest mode of the waves that double the cell, at the zone-boundary point q = (0, 0, 1), is 40 cm⁻¹, moving the atoms mostly perpendicular to c, with 60% of its kinetic energy on F and 40% on Cd. A mode can be low because its atoms are heavy, so these shares needn't show which atom is held most loosely.", "At 300 K its phonons are strongly damped. Heat then also shifts their frequencies, which is left out, and can change the value by a third or more.", "A separate calculation of its harmonic spectrum, by frozen waves, found no imaginary mode at its own wavevectors.", "The remaining notes are on the crystal's structure and ground state.", "Without a U, the gap in r²SCAN of a compound with moments on an open d shell can be several times too narrow."]}, "run_times": {"this_property": ["Drawing of randomly displaced supercells: 1 s on 4 vCPUs (AMD EPYC).", "r²SCAN single point, 44 runs (spin-polarised): from 13 s (72 atoms, 4 k-points) to 70 s (120 atoms, 2×2×2 k-mesh) on 16 vCPUs (AMD EPYC), summing to 24 min.", "PBEsol+U single point, 5 runs (24 atoms, spin-polarised): from 8 s (16 k-points, light settings) to 24 s (128 k-points) on 4 vCPUs (AMD EPYC), summing to 63 s.", "PBEsol+U search for the lowest filling of the orbitals, 2 runs (24 atoms, 8 k-points, spin-polarised, light settings): 6 to 19 s each on 4 vCPUs (AMD EPYC).", "PBEsol+U relaxation (24 atoms, 36 k-points, spin-polarised, 5 steps): 11 s on 16 vCPUs (AMD EPYC).", "PBEsol+U single point with band energies, 2 runs (24 atoms, 128 k-points, spin-polarised): 13 s (bands at 15 k-points) and 14 s (bands at 44 k-points) on 16 vCPUs (AMD EPYC).", "PBEsol+U DFPT permittivity and Born charges with their ground state (24 atoms, 36 k-points, further k-points of its own for the field's response, spin-polarised): 21 s on 16 vCPUs (AMD EPYC).", "phono3py and FourPhonon, phonon Boltzmann transport with three-phonon scattering and randomly sampled four-phonon processes, after a fit of force constants to given forces (12 atoms, 810 three-phonon q-points): 3.7 min on 16 vCPUs (AMD EPYC).", "Together these used 7.8 vCPU-hours."]}}